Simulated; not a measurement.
{"formula": "C19H16N2O", "space_group": "P-1", "property": "Bader charges", "method": {"name": "r²SCAN+rVV10, with Bader's analysis of the density", "program": "our DFT code", "known_error": "In our tests on over 100 crystals, our DFT code's and VASP's mean charges of an element differed by 0.01 e in the median, and by about 0.3 e at most, in perchlorates, where our DFT code's match a calculation with all the electrons."}, "notes": ["Sites are numbered by element in the order of the structure's list, and are given only where an element's atoms differ by 0.05 e or more.", "A Bader charge is not an oxidation state: in a salt it's usually smaller, and in an alloy it also counts how the atoms share the space.", "Our own script averages the atoms' charges, and gives any maximum of the density on a bond between two like atoms of a non-metal or metalloid to those atoms.", "The remaining notes are on the crystal's structure and ground state.", "In a crystal of molecules, the gap in r²SCAN+rVV10 was typically 35 to 45% narrower than by G₀W₀ in our tests."], "structure": {"cell": {"a": 7.893, "b": 8.667, "c": 10.871, "alpha": 107.45, "beta": 93.32, "gamma": 93.97}, "sites": [["C", "2i", 0.0346, 0.4219, 0.1157], ["C", "2i", 0.0485, 0.6309, 0.3723], ["C", "2i", 0.0475, 0.7059, 0.5053], ["C", "2i", 0.1109, 0.3921, 0.718], ["C", "2i", 0.114, 0.2474, 0.4308], ["C", "2i", 0.1158, 0.2515, 0.7681], ["C", "2i", 0.1866, 0.4862, 0.1793], ["C", "2i", 0.1985, 0.5818, 0.3145], ["C", "2i", 0.1861, 0.0976, 0.4532], ["C", "2i", 0.2038, 0.7359, 0.5798], ["C", "2i", 0.2074, 0.8913, 0.9733], ["C", "2i", 0.2475, 0.046, 0.0586], ["C", "2i", 0.2782, 0.6033, 0.8869], ["C", "2i", 0.2971, 0.7635, 0.987], ["C", "2i", 0.3527, 0.6153, 0.3915], ["C", "2i", 0.3543, 0.693, 0.5233], ["C", "2i", 0.3736, 0.0732, 0.159], ["C", "2i", 0.4248, 0.791, 0.0878], ["C", "2i", 0.461, 0.9453, 0.1747], ["H", "2i", 0.0199, 0.339, 0.0184], ["H", "2i", 0.088, 0.2249, 0.3267], ["H", "2i", 0.0944, -0.0086, 0.416], ["H", "2i", 0.1121, 0.8735, 0.8933], ["H", "2i", 0.1833, 0.1459, 0.0439], ["H", "2i", 0.2065, 0.7961, 0.6831], ["H", "2i", 0.2105, 0.3516, 0.4632], ["H", "2i", 0.2192, 0.1129, 0.5553], ["H", "2i", 0.226, 0.3985, 0.6682], ["H", "2i", 0.3024, 0.4559, 0.1322], ["H", "2i", 0.3009, 0.0707, 0.4026], ["H", "2i", 0.4052, 0.1959, 0.2232], ["H", "2i", 0.4683, 0.5775, 0.3466], ["H", "2i", 0.4741, 0.7188, 0.5828], ["H", "2i", 0.4395, 0.0338, 0.7476], ["H", "2i", 0.4956, 0.6914, 0.0963], ["O", "2i", 0.4014, 0.5272, 0.8514], ["N", "2i", 0.1112, 0.1406, 0.8062], ["N", "2i", 0.1173, 0.5408, 0.8272]], "relaxed_in": "r²SCAN+rVV10", "starting_structure": "a measured one from the Crystallography Open Database"}, "values": {"mean_charges_e": {"C": 0.15, "H": 0.06, "O": -1.22, "N": -1.27}, "charges_of_unlike_sites_e": {"C1": 0.3, "C2": -0.04, "C3": 0.0, "C4": 0.46, "C5": 0.03, "C6": 0.96, "C7": 0.01, "C8": 0.0, "C9": -0.01, "C10": -0.04, "C11": -0.03, "C12": -0.01, "C13": 1.43, "C14": -0.04, "C15": -0.04, "C16": -0.05, "C17": -0.04, "C18": -0.02, "C19": -0.02, "H1": 0.11, "H2": 0.02, "H3": 0.03, "H4": 0.06, "H5": 0.07, "H6": 0.05, "H7": 0.01, "H8": 0.0, "H9": 0.12, "H10": 0.11, "H11": 0.02, "H12": 0.04, "H13": 0.07, "H14": 0.04, "H15": 0.06, "H16": 0.1}, "mean_basin_volumes_Å3": {"C": 10.2, "H": 6.4, "O": 17.8, "N": 16.7}}, "ground_state": {"method": "r²SCAN+rVV10", "program": "our DFT code", "energy_above_hull_meV_per_atom": 200, "magnetic_order": "none"}, "notes_on_the_results": {"notes": ["The remaining notes are on the crystal's structure and ground state.", "Its volume ends 7% smaller than in the measured structure from which it began. The calculation leaves out thermal and zero-point expansion."]}, "run_times": {"this_property": ["Our DFT code, r²SCAN+rVV10 single point with Bader charges (76 atoms, 72 k-points): 53 s on 16 vCPUs (Intel Xeon)."]}}